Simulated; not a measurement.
{"material": "amorphous Ta₆₃Al₂₄La₁₃ oxide", "nominal_atomic_percent": {"Al": 7.67, "La": 4.15, "O": 68.05, "Ta": 20.13}, "how_its_cells_were_made": "The learned potential PET-MAD-S 1.6 cooled 6 melts of about 100 atoms (starting temperature 4000 to 4400 K) at 88 to 96 K/ps, with its pressure corrected to DFT's, to 45% of their starting temperature, and then to 300 K in a few ps. VASP, in r²SCAN+rVV10 without spin, then relaxed each glass's atoms and volume at 0 K. Springs kept the hot anions from pairing. So fast a quench leaves more disorder than a real glass has, and the composition may really crystallise or unmix.", "cell": "Number 3 of 6. One cell's values scatter about the glass's.", "atoms_in_the_cell": {"Al": 7, "La": 5, "O": 68, "Ta": 20}, "structure": {"method": "A learned potential's quench, last relaxed in r²SCAN+rVV10 by our DFT code.", "cubic_cell_side_angstrom": 11.2, "positions_angstrom": {"Al": [[3.27, 3.34, 6.31], [9.57, 8.64, 6.35], [4.08, 5.61, 4.03], [3.95, 3.92, 1.39], [4.22, 10.89, 6.54], [11.19, 6.43, 1.44], [5.56, 8.32, 7.18]], "La": [[9.29, 3.25, 3.04], [6.51, 4.08, 6.47], [2.43, 6.83, 6.82], [1.03, 10.96, 1.6], [0.69, 0.19, 5.43]], "O": [[6.6, 9.32, 8.17], [5.06, 3.38, 8.87], [4.37, 5.41, 2.28], [2.6, 2.82, 8.07], [8.84, 3.84, 6.93], [2.32, 1.41, 10.15], [8.48, 9.87, 5.76], [4.04, 4.83, 7.02], [4.27, 0.56, 8.06], [10.97, 9.35, 7.14], [1.13, 0.29, 7.98], [6.6, 5.5, 8.3], [10.08, 7.88, 4.87], [3.33, 3.8, 10.93], [1.31, 1.22, 3.37], [7.15, 3.05, 4.23], [10.75, 0.98, 9.92], [7.38, 0.27, 3.81], [5.54, 9.46, 10.65], [10.49, 1.8, 1.46], [8.99, 7.34, 7.34], [0.59, 6.53, 3.1], [6.44, 8.02, 5.65], [3.02, 4.38, 4.7], [7.62, 8.39, 3.45], [9.07, 3.08, 10.57], [3.04, 10.87, 5.18], [7.89, 1.9, 1.39], [10.86, 8.3, 1.66], [2.66, 3.22, 2.21], [7.35, 5.75, 2.62], [0.25, 5.81, 6.73], [4.99, 5.82, 10.71], [5.13, 1.64, 2.96], [0.53, 3.71, 9.99], [2.59, 5.84, 9.04], [2.2, 9.05, 2.95], [4.75, 2.41, 5.74], [7.72, 0.34, 10.34], [3.59, 7.16, 4.66], [0.11, 3.85, 3.81], [11.11, 10.16, 3.55], [7.59, 5.52, 11.18], [4.6, 7.16, 8.05], [10.25, 6.82, 10.96], [3.41, 10.28, 1.07], [5.69, 3.62, 1.17], [1.5, 6.01, 0.61], [10.96, 2.55, 7.5], [9.84, 10.6, 0.68], [5.73, 10.96, 5.63], [5.72, 5.6, 4.7], [9.85, 1.67, 5.03], [10.12, 4.92, 1.32], [5.03, 1.41, 10.91], [5.6, 7.62, 1.45], [9.21, 9.48, 9.33], [1.51, 8.56, 5.31], [8.43, 5.7, 5.33], [0.33, 9.43, 10.2], [9.55, 0.35, 7.66], [4.99, 9.43, 3.43], [1.96, 2.33, 5.62], [6.25, 10.92, 1.51], [9.73, 5.3, 8.95], [8.01, 8.6, 0.03], [4.08, 9.11, 6.54], [7.3, 1.76, 6.43]], "Ta": [[9.18, 1.92, 6.7], [9.93, 8.74, 11.16], [4.87, 5.41, 8.84], [10.84, 10.43, 8.67], [1.71, 3.01, 3.82], [3.34, 9.08, 4.4], [9.29, 4.94, 10.76], [5.02, 9.54, 1.3], [0.32, 8.28, 3.76], [6.04, 5.86, 1.13], [6.05, 1.63, 1.29], [7.24, 6.67, 4.3], [7.24, 9.78, 9.87], [0.94, 2.1, 8.85], [9.35, 1.24, 0.12], [1.91, 4.89, 10.45], [4.0, 1.86, 9.36], [9.69, 5.64, 7.11], [6.13, 1.55, 4.64], [7.06, 9.8, 4.61]]}}, "density": {"method": "The volume that VASP's r²SCAN+rVV10 gave after the learned potential's quench.", "known_error": "It was 4% from the measured density (root mean square) in 45 oxide glasses and dense films.", "g_per_cm3": 6.61}, "thermal_conductivity": {"method": "Calculated by the harmonic theory of Allen and Feldman, in r²SCAN+rVV10 without spin, by our plane-wave PAW DFT code. That relaxed the cell's atoms again at its volume, to 0.003 eV/Å, and found its force constants by perturbation theory, at 500 eV and Γ. They were interpolated to 4×4×4 wavevectors, with the long-ranged forces of the Born charges. A mode's diffusivity sums its couplings to the others by the heat flux, and we gave that sum's delta function a Gaussian's standard deviation of 1.1 meV, which is four spacings of the lower half of the modes. The modes have Bose–Einstein statistics, and the structure is frozen at every temperature. Anharmonicity, the long free paths of sound waves, any electrons' heat and a film's interfaces are left out.", "known_error": "It usually reads low, and it failed its check on films. For about 55 bulk oxide glasses at room temperature, it gave a median 0.8 of the measured value, and 0.65 to 1.1 for eight in ten. About a quarter of those were measured as diffusivities, which we multiplied by our own heat capacities. For 19 oxide and nitride films the median was 0.8 too, but that range was 0.5 to 1.6, and it predicted the changes between one laboratory's films no better than assuming none. In–Zn and In–Ga–Zn oxides read 0.45 to 0.75, and no oxide of Hf or Zr could be checked. Other temperatures are nearly unchecked, and the cold values can be much lower still, as Si₃N₄'s was at 100 K.", "at_300_k_w_per_m_k": 0.635, "along_x_y_and_z_at_300_k_w_per_m_k": [0.567, 0.689, 0.648], "by_temperature_w_per_m_k": {"100 K": 0.331, "150 K": 0.447, "200 K": 0.529, "250 K": 0.59, "300 K": 0.635, "400 K": 0.693, "500 K": 0.727, "600 K": 0.748}}, "dielectric_response": {"method": "Perturbation theory in r²SCAN+rVV10 by our DFT code, on a shifted 2×2×2 mesh, with the ions' part from the harmonic modes at Γ. One soft mode can dominate that part in a cell.", "known_error": "These weren't themselves checked against measurements. In 356 oxide cells both constants were a median 2% above those of a method in VASP, whose static constant erred by about 25% against measured oxides. That one was 1.6 to 1.8 times too high for five of nine films with much La or Zr, and only 0.4 to 0.6 of the four highest measured constants, those of Nb₂O₅, SrTa₂O₆, LaLuO₃ and a bismuth borate.", "electronic_dielectric_constant": 3.83, "static_dielectric_constant": 15.3, "mean_born_charges_e": {"Al": 3.17, "La": 4.28, "O": -2.3, "Ta": 5.65}}, "run_times": ["r²SCAN+rVV10 relaxation, perturbation theory with a field and Allen–Feldman sums in our DFT code (100 atoms): 574 s on 16 vCPUs (AMD EPYC)."]}